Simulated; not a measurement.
{"formula": "SrCuHgF6", "space_group": "C2", "property": "relaxed structure and formation energy", "method": {"name": "r²SCAN", "program": "dft", "known_error": "On oxides and halides in our tests, it missed measured formation enthalpies by 0.07 eV per atom and volumes by 1% on average. Its competing phases and elements may have used any of our builds. Put on one zero, their energies agreed within 0.13 meV per atom in nine of ten, but about one magnetic run in fifty ended in another state."}, "notes": ["A learned potential took the relaxation's first steps, and DFT finished it. No distortion of lower symmetry was looked for, except any that an order of spins or orbitals brings, so the crystal may be unstable against one.", "The values with spin–orbit coupling rest on a further run, with no atom moved and the spins started along c. All the others leave it out.", "The hull is built from a list of measured and predicted phases of these elements, in the same method. Most of those were relaxed by a learned potential and then loosely by DFT, which in a few left the potential's cell as it was.", "In our tests the cohesive energies of 22 transition metals missed by 0.4 eV per atom on average, and a compound carries its elements' errors in proportion.", "A label such as Sr1 counts that element's sites, in the structure's order.", "Our list of phases has no other structure of this formula, so none was compared.", "r²SCAN can choose the wrong magnetic order, or give one to a crystal that really has none."], "caution": "Some of these results are doubtful; see the notes after them.", "values": {"formation_energy_eV_per_atom": -2.514, "energy_above_hull_meV_per_atom": 60, "cohesive_energy_eV_per_atom": 3.78, "band_gap_eV": 1.53, "gap_is_direct": false, "least_direct_gap_eV": 1.54, "density_g_per_cm3": 5.83, "volume_Å3_per_atom": 14.74, "magnetic_order": "ferromagnetic", "kind_of_order_is_decided_in_this_method": false, "net_moment_μB_per_formula_unit": 1.0, "formation_energy_with_spin_orbit_eV_per_atom": -2.508, "band_gap_with_spin_orbit_eV": 1.52, "dimensions_of_bonding": 3, "is_polar": true, "nearest_neighbours_Å": {"Cu–F": 1.9, "Hg–F": 2.19, "Sr–F": 2.44}, "neighbours": {"Sr1 and Sr2": "8 F at 2.44 to 2.72 Å", "Cu": "6 F (4 at 1.90 to 1.96 and 2 at 2.22 to 2.41 Å) [CuF₆ octahedron, uneven bonds, angles 81 to 103°]", "Hg": "6 F at 2.19 to 2.49 Å [1 more F at 2.81 Å]", "F1": "1 Hg at 2.28 Å, 1 Cu at 2.41 Å and 2 Sr at 2.46 and 2.49 Å", "F2": "1 Hg at 2.19 Å, 1 Cu at 2.22 Å and 1 Sr at 2.44 Å", "F3, F5 and F6": "1 Cu at 1.90 to 1.96 Å, 1 Hg at 2.25 to 2.49 Å and 1 Sr at 2.45 to 2.60 Å", "F4": "1 Cu at 1.91 Å, 1 Hg at 2.48 Å and 2 Sr at 2.65 and 2.72 Å"}, "shortest_distances_of_other_pairs_Å": {"Cu–Hg": 3.11, "Sr–Cu": 3.55, "Sr–Hg": 3.75}, "lowest_mixture_of_other_formulas": [{"formula": "SrCuF4", "space_group": "I4/mcm", "share_of_atoms": 0.667, "formation_energy_eV_per_atom": -3.055, "structure_is_from": "the Materials Project"}, {"formula": "HgF2", "space_group": "Fm-3m", "share_of_atoms": 0.333, "formation_energy_eV_per_atom": -1.614, "structure_is_from": "the Materials Project"}], "energy_above_that_mixture_meV_per_atom": 60}, "structure": {"cell": {"a": 11.358, "b": 8.7, "c": 5.946, "beta": 115.45}, "sites": [["Sr", "2a", 0, 0, 0], ["Sr", "2b", 0, 0.3594, 0.5], ["Cu", "4c", 0.2426, 0.7629, 0.6843], ["Hg", "4c", 0.2029, 0.6233, 0.1283], ["F", "4c", 0.112, 0.2114, 0.8865], ["F", "4c", 0.1132, 0.7902, 0.2825], ["F", "4c", 0.1335, 0.4244, 0.2815], ["F", "4c", 0.1495, 0.1416, 0.4204], ["F", "4c", 0.1502, 0.5806, 0.7195], ["F", "4c", 0.1626, 0.8906, 0.8383]], "relaxed_in": "r²SCAN", "before_relaxation": {"source": "a calculated one from the Alexandria database", "space_group": "P312", "cell": {"a": 5.737, "c": 5.156}, "sites": [["Sr", "1a", 0, 0, 0], ["Cu", "1d", "1/3", "2/3", 0.5], ["Hg", "1f", "2/3", "1/3", 0.5], ["F", "6l", 0.0365, 0.3675, 0.277]]}}, "notes_on_the_results": {"notes": ["The crystal's relaxation began in space group P312 with 9 atoms in the primitive cell, and didn't keep that symmetry.", "Through its 8 F, each Sr shares edges with 2 Sr, 2 Cu and 2 Hg, and corners with 4 Cu and 4 Hg. Through its 6 F, Cu shares edges with 2 Sr and 3 Hg, and corners with 4 Sr. Through its 6 F, Hg shares edges with 2 Sr and 3 Cu, and corners with 4 Sr.", "The formation energy is relative to fcc Sr (ferromagnetic in r²SCAN, unlike the real metal; the moments lower that metal by about 8 meV per Sr atom), fcc Cu, solid Hg and F₂ molecules.", "The magnetic order is undecided, since the lowest states are too close to rank with confidence.", "The gap depends on the order: in r²SCAN and on the same k-points, another state, with opposed spins and no net moment, has a gap that is 0.05 eV wider.", "The band gap is indirect, from the zone-boundary point k = (0.5, 0.5, 0) to Γ. Both edges of the gap belong to the minority spin. The least direct gap within one spin lies at Γ. Here k is in the reciprocal axes of the conventional cell.", "Without a U, the gap in r²SCAN of a compound with moments on an open d shell can be several times too narrow."]}, "run_times": {"relaxation_and_ground_state": ["The learned potential PET-MAD, first guess at the structure, which DFT may not use (9 atoms): 12 s on 4 vCPUs (AMD EPYC).", "r²SCAN single point, 6 runs (spin-polarised): from 27 s (9 atoms, 96 k-points, light settings) to 45 s (9 atoms, 192 k-points, light settings) on 4 vCPUs (Intel Xeon), summing to 3.4 min.", "r²SCAN single point (9 atoms, 768 k-points, spin-polarised): 48 s on 16 vCPUs (Intel Xeon).", "r²SCAN relaxation (9 atoms, 324 k-points, spin-polarised, 5 steps): 82 s on 16 vCPUs (Intel Xeon).", "r²SCAN single point, 3 runs (9 atoms, light settings): from 9 s (150 k-points) to 25 s (96 k-points, spin-polarised) on 4 vCPUs (Intel Xeon), summing to 52 s.", "r²SCAN single point, 9 runs (spin-polarised): from 16 s (18 atoms, 96 k-points, light settings) to 90 s (36 atoms, 75 k-points) on 16 vCPUs (Intel Xeon), summing to 5.4 min.", "r²SCAN relaxation, 4 runs (spin-polarised): from 36 s (9 atoms, 120 k-points, 10 steps) to 1.9 min (36 atoms, 36 k-points, 13 steps) on 16 vCPUs (Intel Xeon), summing to 4.0 min.", "r²SCAN single point with band energies, 2 runs (18 atoms, 168 k-points, spin-polarised): 46 s (bands at 27 k-points) and 56 s (bands at 89 k-points) on 16 vCPUs (Intel Xeon).", "r²SCAN single point with band energies (18 atoms, 24 k-points, bands at 14 k-points, spin-polarised): 40 s on 4 vCPUs (Intel Xeon).", "r²SCAN+SOC single point with band energies (18 atoms, 24 k-points, bands at 14 k-points): 36 s on 16 vCPUs (Intel Xeon).", "Together these used 4.0 vCPU-hours."]}}